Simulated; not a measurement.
{"formula": "Sr2InTaO6", "space_group": "P2_1/c", "property": "lattice thermal conductivity", "of": {"temperature_K": 600}, "method": {"name": "the phonons' Boltzmann equation with three-phonon, four-phonon and isotope scattering, and wave-like tunnelling between branches, on forces from r²SCAN", "program": "The DFT code, phono3py 4.13 and FourPhonon 1.3, with our own scripts for the force constants", "known_error": "In our test of r²SCAN near 300 K on 7 crystals with such strongly damped phonons, it was typically a factor of 1.4 from the measured value, and mostly too low."}, "notes": ["The conductivity is a mean over directions, for the perfect lattice as it is at 0 K, whether or not that survives to this temperature.", "The force constants were fitted to the forces in 70 randomly displaced supercells, with Born charges found by perturbation theory with r²SCAN.", "The strongest bonds set the cubic forces' share, which says little of a loosely held atom.", "The carriers' medians are weighted by the heat that each mode carries, and that of the free path needn't be the product of the other two. These medians follow whichever modes still carry the heat, so more scattering can raise them.", "Branches are counted from the lowest at each wavevector.", "The phonons' mesh has 315 wavevectors, and a listed mode's share of the heat is that of all its equivalent wavevectors together. The modes nearest Γ also stand for the longer waves that the mesh misses, so their shares, and those of the lowest frequencies, depend on the mesh. The four-phonon rates are sampled at random, so the lifetime and share of a mode that is scattered mostly that way can be far off.", "Tunnelling between branches is in the conductivity, and is left out of the shares of the heat and of the medians.", "The grains' walls are taken to scatter every phonon. The values by axis within one grain have the bulk crystal's tunnelling.", "Wavevectors q are in the reciprocal axes of the conventional cell.", "The values leave out spin–orbit coupling.", "The remaining notes are on the crystal's structure and ground state.", "In a wide-gap oxide of Ti, V, Nb, Ta, Mo or W, the gap in r²SCAN is typically 0 to 15% below the measured edge of absorption, by our tests."], "caution": "Some of these results are doubtful; see the notes after them.", "structure": {"cell": {"a": 5.735, "b": 5.766, "c": 9.933, "beta": 125.19}, "sites": [["Sr", "4e", 0.2555, 0.0292, 0.7496], ["In", "2a", 0, 0, 0], ["Ta", "2d", 0.5, 0, 0.5], ["O", "4e", 0.1913, 0.0158, 0.2606], ["O", "4e", 0.2623, 0.7064, 0.0352], ["O", "4e", 0.3327, 0.2264, 0.0375]], "relaxed_in": "r²SCAN", "starting_structure": "a measured one from the Crystallography Open Database"}, "values": {"conductivity_W_per_m_K": 2.3, "conductivity_by_axis_W_per_m_K": {"a": 2.3, "b": 2.2, "c": 2.4}, "isotopically_pure_conductivity_W_per_m_K": 2.3, "conductivity_in_100_nm_grains_W_per_m_K": 2.0, "conductivity_by_axis_within_one_100_nm_grain_W_per_m_K": {"a": 2.0, "b": 2.0, "c": 2.1}, "frequency_below_which_heat_is_carried_in_100_nm_grains_cm-1": {"50%": 70, "90%": 367}, "percent_of_heat_by_the_lowest_three_branches_in_100_nm_grains": 59, "lattice_thermal_diffusivity_mm2_per_s": 0.79, "isochoric_heat_capacity_MJ_per_m3_K": 2.91, "heat_carriers": {"median_free_path_nm": 11, "median_speed_km_per_s": 2.8, "median_lifetime_ps": 3.5, "percent_of_heat_capacity_that_carries_half_the_heat": 0.58}, "frequency_below_which_heat_is_carried_cm-1": {"50%": 66, "90%": 329}, "percent_of_heat_by_frequency_cm-1": {"0 to 100": 70, "100 to 200": 15, "200 to 300": 4, "300 to 400": 5, "400 to 500": 1, "500 to 600": 6}, "percent_of_heat_by_branch": {"1": 20, "2": 21, "3": 25, "4": 1, "5": 2, "6": 1, "7 to 60": 30}, "modes_that_carry_the_most_heat": [{"branch": 3, "at": "q = (1/9, 0, −1/5)", "equivalent_wavevectors": 2, "frequency_cm-1": 45, "speed_km_per_s": 5.9, "lifetime_ps": 13, "percent_of_heat": 4.5}, {"branch": 3, "at": "q = (1/9, 0, 0)", "equivalent_wavevectors": 2, "frequency_cm-1": 48, "speed_km_per_s": 5.9, "lifetime_ps": 9.9, "percent_of_heat": 3.6}, {"branch": 3, "at": "q = (0, 1/7, 1/5)", "equivalent_wavevectors": 4, "frequency_cm-1": 70, "speed_km_per_s": 5.7, "lifetime_ps": 5.7, "percent_of_heat": 3.5}, {"branch": 3, "at": "q = (0, 0, 1/5)", "equivalent_wavevectors": 2, "frequency_cm-1": 50, "speed_km_per_s": 6.0, "lifetime_ps": 7.3, "percent_of_heat": 2.8}, {"branch": 3, "at": "q = (0, 1/7, 0)", "equivalent_wavevectors": 2, "frequency_cm-1": 48, "speed_km_per_s": 5.5, "lifetime_ps": 7.0, "percent_of_heat": 2.6}, {"branch": 3, "at": "q = (1/9, 1/7, −1/5)", "equivalent_wavevectors": 4, "frequency_cm-1": 66, "speed_km_per_s": 5.5, "lifetime_ps": 4.3, "percent_of_heat": 2.5}, {"branch": 2, "at": "q = (0, 1/7, 0)", "equivalent_wavevectors": 2, "frequency_cm-1": 29, "speed_km_per_s": 3.4, "lifetime_ps": 17, "percent_of_heat": 2.4}, {"branch": 3, "at": "q = (1/9, 1/7, 0)", "equivalent_wavevectors": 4, "frequency_cm-1": 69, "speed_km_per_s": 5.5, "lifetime_ps": 3.5, "percent_of_heat": 2.1}], "heat_capacity_weighted_anharmonic_linewidth_percent_of_frequency": 6.4, "cubic_forces_at_classical_thermal_displacements_percent_of_harmonic": 21, "four_phonon_percent_of_heat_carrying_phonons_scattering": 16, "tunnelling_percent_of_conductivity": 30}, "ground_state": {"method": "r²SCAN", "program": "dft", "energy_above_hull_meV_per_atom": 0, "magnetic_order": "none"}, "notes_on_the_results": {"notes": ["The conductivity would be 14% higher without four-phonon scattering, and unchanged in the relaxation-time approximation.", "Our own correction for the longest sound waves, which phono3py's mesh samples poorly, gives 12% of the conductivity.", "Tunnelling isn't calculated again for the mean values without four-phonon scattering, with one isotope of each element and in grains, but is held at 0.70 W/(m K).", "By the fitted force constants, the lowest optical mode at Γ is 87 cm⁻¹, with 42% of its kinetic energy on Sr, 37% on Ta and 12% on O; and the lowest mode of the waves that double the cell, at q = (0, 0, 1/2), is 63 cm⁻¹, with 35% of its kinetic energy on Sr, 32% on Ta, 19% on In and 14% on O.", "At 600 K its phonons are strongly damped. Heat then also shifts their frequencies, which is left out, and can change the value by a third or more.", "A separate calculation of its harmonic spectrum, by frozen waves, found no imaginary mode at its own wavevectors."]}, "run_times": {"this_property": ["Drawing of randomly displaced supercells: 3 s on 4 vCPUs (AMD EPYC).", "r²SCAN single point, 74 runs: from 8 s (60 atoms, 6 k-points) to 37 s (100 atoms, 4 k-points) on 16 vCPUs (AMD EPYC), summing to 20 min.", "r²SCAN DFPT permittivity and Born charges with their ground state (20 atoms, 36 k-points, further k-points of its own for the field's response): 23 s on 16 vCPUs (AMD EPYC).", "phono3py and FourPhonon, phonon Boltzmann transport with three-phonon scattering and randomly sampled four-phonon processes, after a fit of force constants to given forces (20 atoms, 315 three-phonon q-points): 5.3 min on 16 vCPUs (Intel Xeon).", "Together these used 6.9 vCPU-hours."]}}